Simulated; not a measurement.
{"kind": "the pinning of a ferroelectric domain wall by a point defect", "material": "ZrO₂", "phase": "the polar orthorhombic phase (Pca2₁), with its long axis a, its polar and spacer layers of oxygen stacked along b, and its polar axis c. Its non-polar parent is taken as the cubic fluorite", "condition": "on its own relaxed lattice", "wall": "180° wall on (010), with the tetragonal pattern reversed and the polar layers in register, which is locally Pbca", "domains": "B is A under the operation (a,b,−c) about a cation's site of the cubic fluorite. The tetragonal pattern is the oxygen columns' alternating shift along a.", "route": "As the wall moves, the threefold oxygens pass through the cations' plane, into the next tetrahedron along c. A layer that is half switched shears towards the monoclinic phase, and isn't counted as a form of this wall.", "defect": "Hf in place of Zr, neutral", "site": "at (0, 0, 0) of the non-polar parent's cell", "method": "Plane-wave PAW DFT at 0 K, with no applied field and no zero-point energy, in our DFT code, whose builds are named with the runs below. The main method is r²SCAN+rVV10, on whose forces the structures were relaxed. The periodic cell has 168 sites and two walls, and is 35 Å long. Its vectors are held at the clean cell's, midway through a step. The defect repeats every 7.3 Å along the wall, one to 54 Å², and every energy is for that area. One wall was put at 4 places, 5.1 Å apart. At each, the defect began on its own site, wherever the switching had carried that, and its diffusion wasn't searched. Deep in a domain the defect lies 11.4 Å or more from either wall. Each time DFT relaxed it, the learned potential PET-MAD then relaxed 11 shaken copies, and DFT tried the lowest other forms that it found, and those from the wall's other places, if any. PET-MAD also relaxed up to 10 starts each time with one nearby oxygen moved by about 1 Å. DFT tried up to three low forms from those, and any like forms from the other places, short of a hop, which lowered none of the structures. A wall's stated distance leaves out any slide or lean of under a fifth of a step. At its lowest place, the host's moves and any empty site count from a clean cell whose wall lies only about there, which can shift them by 0.1 Å or more. A climbing elastic band joins each place to the next. It began on the clean wall's path, and on another too where PET-MAD found a lower one from other orders of the moving rows. The values in r²SCAN, PBEsol, LDA and HSE06 are single points on the main method's structures, stretched to each one's own lattice, which tend to agree better than separate relaxations would. Our DFT code's energies are on a shifted 2×2×1 k-mesh, at a cutoff of 540 eV (510 in HSE06). Its search for lower electronic states was on for each of those points, which were closed shells, without spin.", "numerical_checks": "For 55 cases in AlN, GaN and ZnO, a cell of 1.5 or 2 times the area, with longer columns, changed 54 bindings by 0.012 eV on average (7% of their mean size, and 0.15 eV at most, though some under 0.04 eV rose by half or more), and one by 0.22 eV, or 46% (GaN's N vacancy with a charge of +3, which took another form in the wider cell). But the barrier through the defect, less the clean wall's, fell in 46 of the 47 that have one, on average by about 100% of its mean size, and in nine enough to change its sign. For three defects in PbTiO₃, at 2.25 times the area, those two changes were 27% and 87%. For six at HfO₂'s Pbca wall, at twice the area, they were 7% and 104%, and for a charged vacancy the second changed sign. At another of HfO₂'s (010) walls three bindings fell by 8 to 38%, most for a charged vacancy that had held the wall partway through a step. So barriers, and such bindings, hold only for the cell that is named. Other walls of fluorites, and the niobates, hadn't been compared so. In 16 cases VASP's bindings on the same structures differed by 4% on average. Three times as many shaken copies changed none of 15 defects in AlN, HfO₂ and PbTiO₃ by over 1 meV, but shakes can miss a lower form altogether. Only fluorites can have had such starts, and the method says if they did. ", "series": ["The 180° wall on (010), with the tetragonal pattern reversed and the polar layers in register, which is locally Pbca, moving so that the threefold oxygens pass through the cations' plane, into the next tetrahedron along c, in ZrO₂, on its own relaxed lattice, with a defect at (0, 0, 0) of the non-polar parent's cell, in a supercell of 168 sites, changing the defect", "The 180° wall on (010), with the tetragonal pattern reversed and the polar layers in register, which is locally Pbca, moving so that the threefold oxygens pass through the cations' plane, into the next tetrahedron along c, with Hf in place of a cation, neutral, at (0, 0, 0) of the non-polar parent's cell, in a supercell of 168 sites, changing the crystal"], "lab_check": "No measured wall energy, barrier or binding energy was found for HfO₂ or ZrO₂, so these values are unchecked. Of the first twelve 180° walls calculated in Hf₀.₅Zr₀.₅O₂, the main method's lowest is the one that is locally Pbca, which is the one that has been imaged (PMC8814215). That is a weak test, since earlier calculations agree. A preprint's line scans find more La at two of HfO₂'s walls than in the domains (arXiv:2603.15041), and our mark, set beforehand, was that La paired with a vacancy binds by over 0.05 eV at more than half of the walls. It does so at four of the six that were calculated, one of them by only 0.07 eV, and the other two give no binding, since the vacancy hops. That too is weak, as it tests only a sign, and our rule for telling a hop was settled after those runs.", "frame": "The wall lies in the xy plane, with the domain A above it and B below, and a step moves it upwards, so that B grows. From the non-polar parent, A's cations are shifted against its anions towards +x, and B's towards −x, and at a 90° wall both towards +z as well. A row is a line of atoms along x.", "meanings": "The binding energy is how far the lowest of the wall's places lies below the defect deep in the domain that it prefers. It's about zero or negative for a defect that repels the wall. The highest climb is the largest rise from any place to a later one as the wall passes, where steps beyond those calculated are taken to have the clean barrier.", "binding_energy_eV": {"r²SCAN+rVV10": 0.004, "r²SCAN": 0.004, "PBEsol": 0.004, "LDA": 0.005, "HSE06": 0.002}, "energy_deep_in_B_less_that_deep_in_A_eV": {"r²SCAN+rVV10": 0.001, "r²SCAN": 0.0, "PBEsol": 0.0, "LDA": 0.0, "HSE06": -0.001}, "clean_wall's_barrier_eV": {"r²SCAN+rVV10": 0.656, "r²SCAN": 0.688, "PBEsol": 0.65, "LDA": 0.69, "HSE06": 0.768}, "barrier_of_the_step_through_the_defect_upwards_and_downwards_eV": {"r²SCAN+rVV10": [0.702, 0.709], "r²SCAN": [0.733, 0.739], "PBEsol": [0.691, 0.698], "LDA": [0.732, 0.739], "HSE06": [0.811, 0.814]}, "highest_climb_to_pass_the_defect_upwards_and_downwards_eV": {"r²SCAN+rVV10": [0.705, 0.709], "r²SCAN": [0.735, 0.739], "PBEsol": [0.693, 0.698], "LDA": [0.734, 0.739], "HSE06": [0.811, 0.814]}, "agreement": "Every method puts the defect's binding energy to the wall within 0.02 of zero. The methods agree on the sign of the barrier of the step through the defect, as the mean of its two directions, less the clean wall's, and span 12% of the largest value. The methods agree on the sign of the highest climb to pass the defect, in the harder direction, less the clean wall's barrier, and span 13% of the largest value.", "as_the_wall_passes": {"states": ["defect deep in A", "wall 8.8 Å below the defect", "top of band 1", "wall 3.8 Å below the defect", "top of band 2", "wall 1.2 Å above the defect", "top of band 3", "wall 6.3 Å above the defect", "defect deep in B"], "energies_eV": {"r²SCAN+rVV10": [0.0, 0.001, 0.66, 0.003, 0.705, -0.004, 0.647, -0.001, 0.001], "r²SCAN": [0.0, 0.0, 0.692, 0.002, 0.735, -0.004, 0.679, -0.001, 0.0], "PBEsol": [0.0, 0.001, 0.653, 0.002, 0.693, -0.004, 0.642, -0.001, 0.0], "LDA": [0.0, 0.001, 0.694, 0.003, 0.734, -0.005, 0.682, -0.001, 0.0], "HSE06": [0.0, 0.0, 0.769, 0.0, 0.811, -0.003, 0.759, -0.002, -0.001]}}, "in_r²SCAN+rVV10": {"clean_wall_energy_mJ_per_m2": -23, "single_domain": {"lattice_Å": {"a": 5.271, "b": 5.06, "c": 5.083}, "change_of_polarisation_as_the_wall_passes_by_Berry_phases_µC_per_cm2": 132.8}, "deep_in_A": {"Hf in place of Zr": {"distances_to_the_nearest_counter_ions_Å": [2.03, 2.11, 2.13, 2.14, 2.14, 2.23, 2.24, 3.29], "Bader_charge": 2.73}, "furthest_move_of_a_host_atom": "O, by 0.02 Å"}, "deep_in_B": {"Hf in place of Zr": {"distances_to_the_nearest_counter_ions_Å": [2.03, 2.12, 2.13, 2.14, 2.14, 2.23, 2.24, 3.29], "Bader_charge": 2.73}, "furthest_move_of_a_host_atom": "O, by 0.02 Å"}, "at_the_lowest_of_the_wall's_places": {"Hf in place of Zr": {"distances_to_the_nearest_counter_ions_Å": [2.03, 2.12, 2.15, 2.16, 2.17, 2.18, 2.21, 3.36], "Bader_charge": 2.73}, "furthest_move_of_a_host_atom": "O, by 0.02 Å"}}, "from_the_last_filled_level_to_the_first_empty_one_on_the_k-mesh_deep_in_A_deep_in_B_and_at_the_lowest_place_eV": {"r²SCAN+rVV10": [4.5, 4.5, 4.53], "HSE06": [5.63, 5.63, 5.66], "with_the_walls_and_no_defect": {"r²SCAN+rVV10": 4.53, "HSE06": 5.66}}, "structure_in_r²SCAN+rVV10": {"about": "The atoms within 3.9 Å of the defect at the lowest of the wall's places, in Å from it.", "atoms": ["Hf 0.000 0.000 0.000", "O -0.636 -0.857 -1.730", "O -0.649 1.771 -0.971", "O -1.301 -1.432 0.930", "O -1.273 1.075 1.373", "O 1.872 0.488 -0.973", "O 1.230 -1.546 0.924", "O 1.258 1.191 1.373", "O 1.907 -2.146 -1.747", "O -3.200 0.493 -0.974", "Zr 2.535 2.280 -0.006", "Zr -2.543 2.280 -0.007", "Zr 2.504 -0.354 2.320", "O 0.614 -0.853 3.290", "Zr -2.576 -0.354 2.318", "Zr -0.037 2.631 2.322", "Zr -0.036 -2.635 2.317", "O -0.661 -3.496 -0.977", "Zr -2.514 -0.348 -2.706", "Zr 2.562 -0.347 -2.708", "Zr 0.021 2.622 -2.708", "Zr 0.023 -2.645 -2.706"]}, "run_times": ["r²SCAN+rVV10 relaxation of the unit cell in our DFT code, with starts or steps proposed by the learned potential PET-MAD, and its Berry phases (12 atoms): 42 s on 8 vCPUs (AMD EPYC).", "r²SCAN+rVV10 relaxations and elastic bands of a clean wall in our DFT code, with starts or steps proposed by the learned potential PET-MAD and a rough term for long-range fields (84 atoms): 971 s on 16 vCPUs (AMD EPYC).", "r²SCAN+rVV10 single points in our DFT code, with a search for lower electronic states, 3 runs (84 to 168 atoms): 196 to 1,402 s each on 16 vCPUs (AMD EPYC, Intel Xeon 6975P-C).", "r²SCAN+rVV10 relaxations and elastic bands of the clean wall in the defect's cell, in our DFT code, with starts or steps proposed by the learned potential PET-MAD (168 atoms): 1,750 s on 16 vCPUs (AMD EPYC).", "r²SCAN+rVV10 relaxations of the defect with the wall at one place, in our DFT code, with starts or steps proposed by the learned potential PET-MAD, 6 runs (168 atoms): 130 to 275 s each on 16 vCPUs (AMD EPYC, Intel Xeon).", "r²SCAN+rVV10 relaxations in our DFT code, where the defect's forms at the wall's places differed, from each other's: 4 s on 16 vCPUs (AMD EPYC).", "a search by the learned potential PET-MAD for forms of the defect with one anion moved far, and r²SCAN+rVV10 relaxations in our DFT code of any low ones, 6 runs: 68 to 269 s each on 16 vCPUs (AMD EPYC, Intel Xeon).", "r²SCAN+rVV10 elastic bands of one step of the wall, in our DFT code, with starts or steps proposed by the learned potential PET-MAD, 3 runs (168 atoms): 764 to 2,863 s each on 16 vCPUs (AMD EPYC, Intel Xeon).", "r²SCAN relaxation of the unit cell in our DFT code, with starts or steps proposed by the learned potential PET-MAD, and its Berry phases (12 atoms): 49 s on 8 vCPUs (AMD EPYC).", "r²SCAN single points in our DFT code, with a search for lower electronic states, 2 runs (168 atoms): 416 to 1,690 s each on 16 vCPUs (AMD EPYC, Intel Xeon Platinum 8488C).", "PBEsol relaxation of the unit cell in our DFT code, with starts or steps proposed by the learned potential PET-MAD, and its Berry phases (12 atoms): 51 s on 8 vCPUs (AMD EPYC).", "PBEsol single points in our DFT code, with a search for lower electronic states, 2 runs (168 atoms): 216 to 367 s each on 16 vCPUs (Intel Xeon).", "LDA relaxation of the unit cell in our DFT code, with starts or steps proposed by the learned potential PET-MAD, and its Berry phases (12 atoms): 42 s on 8 vCPUs (AMD EPYC).", "LDA single points in our DFT code, with a search for lower electronic states, 2 runs (168 atoms): 222 to 325 s each on 16 vCPUs (AMD EPYC, Intel Xeon 6975P-C).", "HSE06 relaxation of the unit cell in our DFT code, with starts or steps proposed by the learned potential PET-MAD (12 atoms): 51 s on 8 vCPUs (AMD EPYC).", "HSE06 single points in our DFT code, with a search for lower electronic states (168 atoms): 2,705 s on 16 vCPUs (AMD EPYC).", "HSE06 single points in our DFT code, with a search for lower electronic states (168 atoms): 141 s on one H100."]}